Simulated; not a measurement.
{"formula": "Sr8P5F", "space_group": "I-4", "property": "dielectric response", "method": {"name": "r²SCAN perturbation theory for the field, and r²SCAN+rVV10 finite displacements for the vibrations, at 0 K", "program": "dft", "known_error": "In our tests against measurements, in r²SCAN, electronic permittivities of main-group and closed-shell compounds were typically 4% too high (65 crystals)."}, "notes": ["In our tests on crystals that have gaps under 1.5 eV and no Pb or Bi, the electronic permittivity was up to 40% off.", "The indices and the reflectance, at normal incidence, hold well below the gap and above the vibrations, and the polarisability is by Clausius and Mossotti's relation. A single permittivity is a mean over directions, and the single index and the reflectance follow from the mean electronic permittivity. The principal indices are listed lowest first, and the birefringence is their spread.", "Tensors have x along a and y in the plane of a and b, and a Born tensor is that of the atom at its site's listed position, with a row for each direction of the field. An element's sites are numbered in the structure's order.", "The listed frequencies are harmonic, at Γ and transverse, with each degenerate set given once, and a negative one is imaginary. Stability away from Γ wasn't calculated.", "The remaining notes are on the crystal's structure and ground state.", "The gap in r²SCAN+rVV10 is typically 20 to 30% too narrow, by our tests."], "caution": "Some of these results are doubtful; see the notes after them.", "structure": {"cell": {"a": 9.104, "c": 9.268}, "sites": [["Sr", "8g", 0.0632, 0.1873, 0.3035], ["Sr", "8g", 0.0734, 0.311, 0.9264], ["P", "2a", 0, 0, 0], ["P", "8g", 0.1309, 0.2501, 0.6169], ["F", "2c", 0, 0.5, 0.25]], "relaxed_in": "r²SCAN+rVV10", "starting_structure": "a calculated one from the Alexandria database"}, "values": {"static_permittivity": null, "electronic_permittivity": 6.69, "ionic_permittivity": null, "refractive_index": 2.59, "principal_refractive_indices": [2.559, 2.559, 2.642], "birefringence": 0.082, "reflectance_below_the_gap": 0.196, "electronic_polarisability_Å3_per_formula_unit": 60.0, "static_permittivity_tensor": null, "electronic_permittivity_tensor": [[6.55, 0, 0], [0, 6.55, 0], [0, 0, 6.98]], "born_charges_e": [{"site": "Sr1", "mean": 2.35, "tensor": [[2.55, 0.01, -0.1], [0, 1.81, 0.23], [-0.07, 0.29, 2.69]]}, {"site": "Sr2", "mean": 2.1, "tensor": [[2.22, 0.25, 0.22], [0.31, 2.19, -0.32], [0.22, -0.33, 1.9]]}, {"site": "P1", "mean": -3.31, "tensor": [[-3.24, -0.07, 0], [0.07, -3.24, 0], [0, 0, -3.47]]}, {"site": "P2", "mean": -3.14, "tensor": [[-2.98, -0.15, 0.19], [-0.19, -3.19, -0.14], [0.11, -0.07, -3.25]]}, {"site": "F", "mean": -1.92, "tensor": [[-1.95, 0.08, 0], [-0.08, -1.95, 0], [0, 0, -1.86]]}], "infrared_active_frequencies_cm-1": [-90, -39, 61, 65, 80, 100, 111, 112, 124, 147, 160, 162, 172, 176, 184, 227, 229, 252, 253, 262], "permittivity_that_each_adds": null, "other_optical_frequencies_cm-1": [67, 92, 112, 131, 143, 158, 166, 234, 261], "highest_polar_longitudinal_frequency_cm-1": 301}, "ground_state": {"method": "r²SCAN+rVV10", "program": "dft", "energy_above_hull_meV_per_atom": 49, "magnetic_order": "none"}, "notes_on_the_results": {"notes": ["The least direct gap is only 1.33 eV in r²SCAN+rVV10, whose gaps are usually too narrow, so the electronic permittivity and the figures that grow with it may be too large. In our tests r²SCAN's ε∞ was 7% above measurement in GaAs, but 29% in Cu₂O, whose band edge has d states.", "The static permittivity is too unsure to count as a result. A vibration at Γ is imaginary, at 90i cm⁻¹, so in r²SCAN+rVV10 the crystal would distort, unless zero-point motion or heat holds it. The ions' response holds only at a minimum. From the electrons and the real vibrations alone, the static permittivity would be 14.3 in the plane of a and b and 16.7 along c, with a mean of 15.1. That leaves out a polar vibration that came out imaginary or at zero, so a real crystal's value may be far higher for a field along that vibration's dipole.", "The lowest optical vibration's kinetic energy is 62% F and 35% Sr, and the highest one's 96% P.", "By site, the lowest vibration's kinetic energy is 62% F and 34% Sr1."]}, "run_times": {"this_property": ["r²SCAN+rVV10 finite-difference Γ-point phonons with their ground state (14 atoms, 4×4×4 k-mesh): 3.5 min on 16 vCPUs (Intel Xeon).", "r²SCAN DFPT permittivity and Born charges with their ground state (14 atoms, 4×4×4 k-mesh, further k-points of its own for the field's response): 31 s on 16 vCPUs (AMD EPYC).", "Together these used 65 vCPU-minutes."]}}